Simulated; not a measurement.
{"formula": "Ba3Pt4Zn2In2", "space_group": "P-3m1", "property": "electric field gradients and quadrupole couplings", "method": {"name": "r²SCAN", "program": "dft", "known_error": "These runs use's own PAW data, which differ from the ground state's."}, "notes": ["The gradients are for atoms at rest. Vzz is the tensor's principal value of largest size. A coupling is the size of eQVzz/h, for the isotope's tabulated quadrupole moment Q (Stone, IAEA, INDC(NDS)-0833, 2021). A site's number counts its element's sites in the structure's order.", "Spin–orbit coupling is left out, which can move the gradients at and beside Pt and In. In our tests it moved some heavy elements' by next to nothing, and Bi's in Bi₂Se₃ by over half."], "caution": "Some of these results are doubtful; see the notes after them.", "structure": {"cell": {"a": 4.498, "c": 16.627}, "sites": [["Ba", "1a", 0, 0, 0], ["Ba", "2c", 0, 0, 0.2738], ["Pt", "2d", "1/3", "2/3", 0.1341], ["Pt", "2d", "1/3", "2/3", 0.6025], ["Zn", "2d", "1/3", "2/3", 0.8642], ["In", "2d", "1/3", "2/3", 0.4374]], "relaxed_in": "r²SCAN", "starting_structure": "a calculated one from the Alexandria database"}, "values": {"sites": {"Ba1": {"Vzz_1e21_V_per_m2": -6.77, "asymmetry": 0.0, "isotope": "137Ba", "quadrupole_coupling_size_MHz": 38.6, "highest_NQR_line_MHz": 19.3}, "Ba2": {"Vzz_1e21_V_per_m2": -7.78, "asymmetry": 0.0, "isotope": "137Ba", "quadrupole_coupling_size_MHz": 44.4, "highest_NQR_line_MHz": 22.2}, "Pt1": {"Vzz_1e21_V_per_m2": 17.3, "asymmetry": 0.0, "Vzz_axis": "along c"}, "Pt2": {"Vzz_1e21_V_per_m2": 13.2, "asymmetry": 0.0, "Vzz_axis": "along c (towards a neighbouring In)"}, "Zn": {"Vzz_1e21_V_per_m2": 8.96, "asymmetry": 0.0, "isotope": "67Zn", "quadrupole_coupling_size_MHz": 26.4, "highest_NQR_line_MHz": 7.93}, "In": {"Vzz_1e21_V_per_m2": 5.21, "asymmetry": 0.0, "isotope": "115In", "quadrupole_coupling_size_MHz": 97.2, "highest_NQR_line_MHz": 16.2}}}, "ground_state": {"method": "r²SCAN", "program": "dft", "energy_above_hull_meV_per_atom": 74, "magnetic_order": "none"}, "notes_on_the_results": {"notes": ["By Löwdin's projections in the DFT code, Pt1's d orbitals hold 9.32 electrons, and dxy + dx²−y² − (dxz + dyz)/2 − dz² is −0.02, with z along the axis of Vzz; Pt2's d orbitals hold 9.18 electrons, and dxy + dx²−y² − (dxz + dyz)/2 − dz² is +0.01, with z along the axis of Vzz. These counts move charge from anions to cations, so they compare only between sites with like neighbours, and to about 0.03 electron. A positive imbalance makes Vzz more positive, but uneven p orbitals, which aren't counted, often outweigh it.", "The gradient at Pt1 and Pt2 is what is left of large parts that cancel.", "At Ba1, Ba2, Zn and In, a coarser mesh of k-points may change the gradient by up to a quarter, or by 0.04 × 10²¹ V/m² where it is small.", "We haven't compared a gradient at Pt1 and Pt2 with measurement, so the known error doesn't cover it."]}, "run_times": {"this_property": ["r²SCAN single point with electric field gradients (11 atoms, 784 k-points): 68 s on 4 vCPUs (Intel Xeon).", "r²SCAN single point with electric field gradients on a coarser k-mesh as a check (11 atoms, 363 k-points): 46 s on 4 vCPUs (Intel Xeon).", "r²SCAN single point (11 atoms, 363 k-points): 37 s on 4 vCPUs (AMD EPYC).", "Together these used 10 vCPU-minutes."]}}